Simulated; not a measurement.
{"fragment": "SiI4", "formula": "SiI4", "face": "Ti₅Si₃(0001)", "about": "Part of a network of reactions for the thermal atomic layer deposition of Ti5Si3 on itself. The slab was cut from the crystal at rev-vdW-DF2's lattice (a = 7.444, c = 5.105 Å), and is 7.7 Å thick, with its lowest 53% of atoms held and Si and Ti outermost. In rev-vdW-DF2 it had the lowest surface energy of 13 endings of 3 low-index faces that aren't polar, each in its smallest cell, at chemical potentials midway between those of the film's equilibria with its two neighbouring solids. It's a magnet in rev-vdW-DF2, with up to 0.3 μB on an atom, and the learned potentials that proposed its structures take no spin. In rev-vdW-DF2's tests of this slab with Cl, CO and an adatom, a finer k-mesh than the energies' moved an energy of adsorption by up to 0.005 eV (0.2%), and more held layers by 0.08 eV (3.8%), where the percentages are of those energies' mean size. The moments lie in the slab's held underside, and the calculated crystal has none. They vary by a few μB a cell with the method and the k-mesh, at little cost in energy. r²SCAN+rVV10 would make the clean slab a stronger magnet, and 10 meV an atom lower than without spin, but that state isn't used.", "method": "Plane-wave PAW DFT. rev-vdW-DF2 made the structures and vibrations, from starts that learned potentials proposed, and r²SCAN+rVV10, optB88-vdW and RPBE are single points on those structures. optB88-vdW is close kin to rev-vdW-DF2, so their agreement shows little, and RPBE has no dispersion, so it binds large fragments too weakly. A star marks what is adsorbed. Each fragment is alone in its cell on a clean face, where a film that grows is crowded and rough. Energies are electronic, with no zero-point energy unless they say so. The slab is Ti54Si36, with its lowest 48 atoms held, in a cell of 1.44 nm² by 27.5 Å, with a dipole correction. Its k-mesh is 2×2 shifted for structures and 3×3 shifted for energies, which are extrapolated from a Gaussian smearing of 0.2 eV. Each energy had a search for lower electronic states. rev-vdW-DF2's also tested for a magnet, and the other methods have spin only where it found one. Free molecules and solids were relaxed in rev-vdW-DF2 too, in cells and meshes of their own, and each method has one cutoff for them and the slab. Atoms count as bonded within 1.22 times the sum of their covalent radii plus 0.1 Å, and hollows of different stacking aren't told apart. Wavenumbers are with the slab held still, so by the reduced mass the stretch of a bond to one of its atoms is too low, by up to about half where that atom is much the lighter.", "search": "The learned potential PET-MAD relaxed 112 starts, which were made by bringing the free molecule down onto the face, so a form that lies behind a barrier isn't among them. It then tried 96 changes to the lowest. Another learned potential relaxed 144 more starts. DFT relaxed 2 of the proposed structures.", "known_errors": ["Against 9 binding energies of H, O and small molecules on Ru, Rh and Ir, derived from measurements, the mean absolute error was 0.33 eV (29% of the mean size) in rev-vdW-DF2, 0.49 (43%) in r²SCAN+rVV10, 0.33 (29%) in optB88-vdW and 0.29 (25%) in RPBE. In rev-vdW-DF2, all of them were too strong. RPBE's error is mostly that of NH₃ and two alkanes, which it binds too weakly or not at all. In rev-vdW-DF2, 7 differences between them of over 0.2 eV (0.61 on average) were 25% off, and 100% had the right sign. So rev-vdW-DF2 missed our pass mark (0.2 eV and 25%, with differences under 50% off and 85% right in sign). Trends between faces are barely tested. No measured case had a halogen, a precursor or a large ligand, or was on Mo or a compound.", "A random 75 early fragments were searched again, about three times as hard and from another seed. In rev-vdW-DF2 that found a state over 0.1 eV lower (3% of a mean formation energy) in 6 of them, by at most 0.8 eV. The larger ones among them had had about 50 to 65 starts on PET-MAD, where later ones have 112."], "first_starts_that_became_something_else_on_PET-MAD": {"SiI2* + 2 I*": 59, "SiI3* + I*": 24, "SiI* + 3 I*": 18, "4 I* + Si*": 1}, "adsorption_energy_eV": {"reaction": "SiI4(g) → SiI4*", "rev-vdW-DF2": -2.3, "r²SCAN+rVV10": -2.18, "optB88-vdW": -2.37, "RPBE": -0.86, "range": "1.51 eV, 78% of their mean size (0.19 eV without RPBE)", "signs": "agree"}, "formation_energy_eV": {"reaction": "4 HI(g) + SiH4(g) → SiI4* + 4 H2(g)", "rev-vdW-DF2": -4.97, "r²SCAN+rVV10": -4.94, "optB88-vdW": -5.11, "RPBE": -3.18, "range": "1.93 eV, 42% of their mean size (0.17 eV without RPBE)", "signs": "agree"}, "desorption": {"about": "Whole, by detailed balance with an ideal gas, assuming that every collision sticks with no barrier, on 15 sites a nm². It may react sooner. The adsorbate's atoms vibrate harmonically on a rigid slab, with imaginary modes and those under 50 cm⁻¹ raised to that, which understates the entropy of what is loosely bound.", "°C": [200, 300, 400], "rev-vdW-DF2_zero_point_change_on_adsorbing_eV": -0.0, "free_energy_of_adsorption_at_10_Pa_eV": {"rev-vdW-DF2": [-1.0, -0.75, -0.49], "r²SCAN+rVV10": [-0.88, -0.62, -0.37], "optB88-vdW": [-1.07, -0.82, -0.56], "RPBE": [0.44, 0.7, 0.95]}, "log10_rate_constant_per_s": {"rev-vdW-DF2": [-7.2, -3.1, -0.2], "r²SCAN+rVV10": [-5.8, -2.0, 0.7], "optB88-vdW": [-7.9, -3.7, -0.7], "RPBE": [8.3, 9.6, 10.6], "range": [16.2, 13.3, 11.3], "range_without_RPBE": [2.1, 1.7, 1.4]}}, "in_rev-vdW-DF2": {"bonded": "I to 1 Ti (×3)", "bonds_to_the_slab_Å": {"I1–Ti(s)": [2.8], "I4–Ti(s)": [2.8], "I5–Ti(s)": [2.79]}, "own_bonds_Å": {"I1–Si2": 2.66, "Si2–I3": 2.53, "Si2–I4": 2.66, "Si2–I5": 2.67}, "bader_charge_e": -0.62, "bader_charges_e": {"I1": -0.36, "Si2": 0.84, "I3": -0.37, "I4": -0.36, "I5": -0.36}, "work_function_eV": {"clean": 4.54, "with_it": 4.68}, "d_band_centre_of_the_bonded_atoms_when_clean_eV": 0.95, "moment_of_the_cell_μB": {"clean": 2.07, "with_it": 1.27}, "largest_move_of_a_slab_atom_Å": 0.13, "wavenumbers_cm-1": "13 13 29 33 33 58 58 60 86 87 87 98 267 268 336", "structure_Å": "I1 0.00 0.00 2.67; Si2 2.07 -1.20 3.85; I3 2.08 -1.17 6.38; I4 4.14 0.00 2.68; I5 2.07 -3.59 2.67; Ti(s) 0.42 -0.24 -0.08; Ti(s) 3.72 -0.24 -0.08; Ti(s) 2.07 -3.10 -0.08"}, "doubts": ["Some of these results are doubtful; see the notes after them."], "notes_on_the_results": {"doubts": ["It has no spin in r²SCAN+rVV10, which would make the slab a stronger magnet. Its energy includes rev-vdW-DF2's change with spin less the clean slab's, of 0.00 eV.", "It had the program's warning on its electronic state: unconfirmed state.", "In DFT 1 of its 2 starts didn't stay whole, and the lowest of those became SiI3* + I*, so this minimum may be a high and short-lived one, whose energy is no guide to how strongly the face binds it."]}, "run_times": ["a search for a fragment's poses with the learned potential PET-MAD (95 atoms): 1,559 s on 16 vCPUs (Intel Xeon).", "relaxations with a learned potential, and not DFT (95 atoms): 28 s on one shared H100.", "rev-vdW-DF2 relaxation of a slab, 3 runs (90 to 95 atoms): 360 to 4,534 s each on 16 vCPUs (AMD EPYC, Intel Xeon).", "rev-vdW-DF2 single point on a slab, with a search for lower electronic states, 5 runs (90 to 95 atoms): 88 to 10,488 s each on 16 vCPUs (AMD EPYC, Intel Xeon).", "r²SCAN+rVV10 single point on a slab, with a search for lower electronic states, 2 runs (90 to 95 atoms): 168 to 601 s each on 16 vCPUs (AMD EPYC, Intel Xeon).", "optB88-vdW single point on a slab, with a search for lower electronic states, 2 runs (90 to 95 atoms): 2,312 to 2,794 s each on 16 vCPUs (Intel Xeon).", "RPBE single point on a slab, with a search for lower electronic states, 2 runs (90 to 95 atoms): 973 to 1,984 s each on 16 vCPUs (AMD EPYC, Intel Xeon).", "rev-vdW-DF2 force constants of an adsorbate by finite differences in the DFT code (95 atoms): 4,351 s on 16 vCPUs (Intel Xeon)."]}